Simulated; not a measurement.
{"formula": "LaRh2Sn2", "space_group": "I4/mmm", "property": "plasma frequency and Fermi velocity", "method": {"name": "r²SCAN", "program": "The DFT code and BoltzTraP2 26.3.1", "known_error": "In our tests on 28 metals, its plasma frequencies missed the measured ones by 13% in the median and were mostly too high, most of all in the magnets Fe and FeSn, at 1.7 and 2.6 times the measured."}, "notes": ["BoltzTraP2 interpolated the bands from 444 irreducible k-points. The sums over the Fermi surface are at 300 K, without spin–orbit coupling. The plasma frequency is Drude's, unscreened. All electrons are taken to have one mean free path λ, which isn't calculated. Correlations that make electrons heavier are left out."], "structure": {"cell": {"a": 4.435, "c": 11.266}, "sites": [["La", "2a", 0, 0, 0], ["Rh", "4d", 0, 0.5, 0.25], ["Sn", "4e", 0, 0, 0.3706]], "relaxed_in": "r²SCAN", "starting_structure": "a calculated one from the Alexandria database"}, "values": {"plasma_frequency_eV": 3.66, "rms_fermi_velocity_1e5_m_per_s": 4.43, "resistivity_times_mean_free_path_1e-16_ohm_m2": 17.7, "lowest_plasma_frequency_eV": 3.12, "highest_plasma_frequency_eV": 4.56, "resistivity_times_mean_free_path_along_best_axis_1e-16_ohm_m2": 12.7, "resistivity_times_mean_free_path_along_worst_axis_1e-16_ohm_m2": 21.9}, "ground_state": {"method": "r²SCAN", "program": "dft", "energy_above_hull_meV_per_atom": 60, "magnetic_order": "none"}, "notes_on_the_results": {"notes": ["The plasma frequency is 3.12 eV in the ab plane and 4.56 along c, with a root mean square of 3.66. On their own k-mesh, these sums have 0.58 states per eV and atom at the Fermi level.", "The resistivity times λ is 21.9 × 10⁻¹⁶ Ω m² in the ab plane and 12.7 along c, with a harmonic mean of 17.7.", "The remaining notes are on the crystal's structure and ground state.", "The crystal lies 60 meV per atom above another structure of this formula, one from OQMD in space group P4/nmm."]}, "run_times": {"this_property": ["r²SCAN single point with band energies, 4 runs (5 atoms, 400 k-points): from 9 s (bands at 87 k-points) to 20 s (bands at 320 k-points) on 4 vCPUs (Intel Xeon), summing to 59 s.", "r²SCAN single point with band energies (5 atoms, 400 k-points, bands at 444 k-points): 7 s on 16 vCPUs (Intel Xeon).", "BoltzTraP2, band interpolation and Boltzmann transport, 3 runs (5 atoms, 6 bands): from 6 s (87 irreducible k-points) to 6 s (444 irreducible k-points) on 4 vCPUs (Intel Xeon), summing to 18 s.", "Together these used 7.0 vCPU-minutes."]}}